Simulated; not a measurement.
{"formula": "MnTaMoO6", "space_group": "P4_2nm", "property": "magnetic ordering temperature, exchange couplings and magnons", "method": {"name": "r²SCAN linear response, with a classical Monte Carlo", "program": "The DFT code and UppASD 6.0.2"}, "notes": ["The spins are turned slightly, with all the electrons free to relax, and the energy is mapped on E = −Σ J e·e over pairs of unit vectors, so a positive J favours parallel spins.", "The magnons are from linear spin-wave theory without anisotropy.", "The response leaves out the U with which the crystal was relaxed.", "The Curie–Weiss temperature is much rougher than an ordering temperature, and can have the wrong sign where couplings compete.", "A coupling's neighbours are the number of such pairs that an atom of its first site has, on average.", "The values leave out spin–orbit coupling.", "The remaining notes are on the crystal's structure and ground state.", "The gap in r²SCAN+U may be too narrow, but a U on Mo or W can also open a gap in a crystal that is really a metal.", "r²SCAN+U can choose the wrong magnetic order, or give one to a crystal that really has none."], "values": {"neel_temperature_K": 196, "mean_field_temperature_K": 297, "curie_weiss_temperature_K": -23, "model_keeps_the_order": true, "magnon_bandwidth_meV": 171, "fastest_magnon_speed_km_per_s": 10, "slowest_magnon_speed_km_per_s": 8.6, "mean_spins_with_what_they_induce_μB": {"Mn": 4.73, "Mo": 1.02}, "chief_couplings": [{"pair": "Mn–Mo", "distance_Å": 3.13, "neighbours": 1, "spins": "opposed", "J_meV": -19.9}, {"pair": "Mn–Mo", "distance_Å": 3.68, "neighbours": 2, "spins": "parallel", "J_meV": 17.0}, {"pair": "Mn–Mo", "distance_Å": 3.68, "neighbours": 2, "spins": "opposed", "J_meV": -13.2}, {"pair": "Mn–Mo", "distance_Å": 5.65, "neighbours": 4, "spins": "parallel", "J_meV": 0.8}, {"pair": "Mo–Mo", "distance_Å": 4.7, "neighbours": 4, "spins": "opposed", "J_meV": 1.0}, {"pair": "Mo–Mo", "distance_Å": 6.65, "neighbours": 2, "spins": "parallel", "J_meV": 1.2}, {"pair": "Mo–Mo", "distance_Å": 6.65, "neighbours": 2, "spins": "parallel", "J_meV": 0.1}, {"pair": "Mn–Mn", "distance_Å": 5.76, "neighbours": 8, "spins": "half opposed", "J_meV": 0.9}, {"pair": "Mn–Mn", "distance_Å": 6.65, "neighbours": 2, "spins": "parallel", "J_meV": -3.9}, {"pair": "Mn–Mn", "distance_Å": 6.65, "neighbours": 2, "spins": "parallel", "J_meV": -1.0}]}, "structure": {"cell": {"a": 4.704, "c": 9.413}, "sites": [["Mn", "2a", 0, 0, 0], ["Ta", "2a", 0, 0, 0.3401], ["Mo", "2a", 0, 0, 0.6674], ["O", "4c", 0.1888, 0.1888, 0.4999], ["O", "4c", 0.2076, 0.2076, 0.8238], ["O", "4c", 0.2142, 0.2142, 0.1812]], "relaxed_in": "r²SCAN+U (U = 1.7 eV on Mn and 2.7 eV on Mo)", "starting_structure": "a calculated one from the Alexandria database"}, "ground_state": {"method": "r²SCAN+U", "program": "dft", "energy_above_hull_meV_per_atom": 41, "magnetic_order": "antiferromagnetic"}, "notes_on_the_results": {"notes": ["In this calculation it is an insulator.", "All of one atom's couplings add up to: Mn +70.4, Mo +82.7 meV. In such a sum each counts as positive where it favours this order. The model fades them out between 7 and 14 Å, and each sum is of the faded ones, though the chief couplings are given whole. In the model, parallel spins lie 42 meV per spin above this order, with the structure held.", "In the model this order is stable against every small turn, so no spiral, canting or other order lies lower.", "The response is on a k-mesh of 75 points, with a smearing of 0.05 eV.", "Moments on 4d and 5d elements, here Mo, often shrink when they're turned far, which this model leaves out.", "With the same couplings, quantum spins that all had one S would have mean-field and Curie–Weiss temperatures (S + 1)/S times as large as these classical ones. But the model's moments differ in size, and if the real spins do too, no such factor holds.", "For Cr, Mn, Fe and Ni, r²SCAN's couplings are usually too strong (judging by Alaei et al., arXiv:2504.15764). Classical spins order too low, which partly hides that in the temperature."]}, "run_times": {"this_property": ["r²SCAN single point (36 atoms, 32 k-points, spin-polarised, light settings): 78 s on 4 vCPUs (AMD EPYC).", "r²SCAN single point with exchange couplings (36 atoms, 75 k-points, spin-polarised): 13 min on 16 vCPUs (Intel Xeon).", "UppASD, classical Heisenberg Monte Carlo temperature scan with the model's ground state and spin waves (8 spins and 836 couplings per cell, supercells of some thousands of spins): 5.0 min on 2 vCPUs (AMD EPYC).", "Together these used 3.8 vCPU-hours."]}}